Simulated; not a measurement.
{"formula": "Gd3VO7", "space_group": "C222_1", "property": "electric field gradients and quadrupole couplings", "method": {"name": "r²SCAN", "program": "dft", "known_error": "In our tests on 74 crystals, none a known magnet or with a U, 83 quadrupole couplings lay typically 10% from the measured ones, but small ones can be far off, and in four salts with nearly degenerate d orbitals Fe's Mössbauer splittings were mostly 1.6 to 3 times too large."}, "notes": ["The gradients are for atoms at rest. Vzz is the tensor's principal value of largest size. A coupling is the size of eQVzz/h, for the isotope's tabulated quadrupole moment Q (Stone, IAEA, INDC(NDS)-0833, 2021). A site's number counts its element's sites in the structure's order.", "Spin–orbit coupling is left out, which can move the gradients at and beside Gd. In our tests it moved some heavy elements' by next to nothing, and Bi's in Bi₂Se₃ by over half.", "The gradient at Gd1 and Gd2 is less sure than the known error says: in our tests on three metals, Gd's was 0.4 to 1.6 times the measured one.", "The gradients are those of the magnetic state, whose order, uneven filling of the orbitals or slight distortion can give a site a gradient or an asymmetry that the structure's symmetry forbids. Where it makes a site's atoms differ, the largest is given. An NQR line leaves out the hyperfine field of that order, which would split it.", "The remaining notes are on the crystal's structure and ground state.", "The gap in r²SCAN is typically 20 to 30% too narrow, by our tests.", "r²SCAN can choose the wrong magnetic order, or give one to a crystal that really has none."], "caution": "Some of these results are doubtful; see the notes after them.", "structure": {"cell": {"a": 7.574, "b": 10.435, "c": 7.337}, "sites": [["Gd", "4a", 0.0502, 0, 0], ["Gd", "8c", 0.2306, 0.2726, 0.7631], ["V", "4a", 0.5086, 0, 0], ["O", "4b", 0, 0.1296, 0.25], ["O", "4b", 0, 0.556, 0.25], ["O", "4b", 0, 0.8604, 0.25], ["O", "8c", 0.1612, 0.3776, 0.0475], ["O", "8c", 0.1961, 0.3777, 0.4795]], "relaxed_in": "r²SCAN", "starting_structure": "a guess, made by putting other elements into another crystal's structure, and relaxing or resizing it with learned potentials"}, "values": {"sites": {"Gd1": {"Vzz_1e21_V_per_m2": 22.6, "asymmetry": 0.55, "isotope": "155Gd", "quadrupole_coupling_size_MHz": 694, "highest_NQR_line_MHz": 364}, "Gd2": {"Vzz_1e21_V_per_m2": 15.8, "asymmetry": 0.99, "isotope": "155Gd", "quadrupole_coupling_size_MHz": 484, "highest_NQR_line_MHz": 279}, "V": {"Vzz_1e21_V_per_m2": 4.44, "asymmetry": 0.3, "Vzz_axis": "towards a neighbouring O", "isotope": "51V", "quadrupole_coupling_size_MHz": 5.58, "highest_NQR_line_MHz": 1.18}, "O1": {"Vzz_1e21_V_per_m2": 1.09, "asymmetry": 0.18, "isotope": "17O", "quadrupole_coupling_size_MHz": 0.672, "highest_NQR_line_MHz": 0.2}, "O2": {"Vzz_1e21_V_per_m2": 3.98, "asymmetry": 0.28, "isotope": "17O", "quadrupole_coupling_size_MHz": 2.46, "highest_NQR_line_MHz": 0.728}, "O3": {"Vzz_1e21_V_per_m2": 2.11, "asymmetry": 0.53, "isotope": "17O", "quadrupole_coupling_size_MHz": 1.3, "highest_NQR_line_MHz": 0.372}, "O4": {"Vzz_1e21_V_per_m2": 1.86, "asymmetry": 0.91, "isotope": "17O", "quadrupole_coupling_size_MHz": 1.15, "highest_NQR_line_MHz": 0.309}, "O5": {"Vzz_1e21_V_per_m2": 2.29, "asymmetry": 0.47, "isotope": "17O", "quadrupole_coupling_size_MHz": 1.42, "highest_NQR_line_MHz": 0.409}}}, "ground_state": {"method": "r²SCAN", "program": "dft", "energy_above_hull_meV_per_atom": 75, "magnetic_order": "antiferromagnetic", "kind_of_order_is_decided_in_this_method": false}, "notes_on_the_results": {"notes": ["By Löwdin's projections, V's d orbitals hold 3.12 electrons, and dxy + dx²−y² − (dxz + dyz)/2 − dz² is +0.09, with z along the axis of Vzz. These counts move charge from anions to cations, so they compare only between sites with like neighbours, and to about 0.03 electron. A positive imbalance makes Vzz more positive, but uneven p orbitals, which aren't counted, often outweigh it.", "Where the asymmetry is near 1, Vzz's sign and axis say little.", "The remaining notes are on the crystal's structure and ground state.", "Learned potentials relaxed some other structures of this formula and put them higher, and DFT didn't calculate them, so one may still be lower.", "The magnetic order is undecided, since the lowest states are too close to rank with confidence.", "The gap depends on the order: in r²SCAN and on the same k-points, another state, with a net moment of 7.0 μB per formula unit, has a gap that is 0.13 eV narrower."]}, "run_times": {"this_property": ["r²SCAN single point with electric field gradients (22 atoms, 128 k-points, spin-polarised): 84 s on 16 vCPUs (AMD EPYC).", "r²SCAN single point (22 atoms, 128 k-points, spin-polarised): 90 s on 16 vCPUs (AMD EPYC).", "Together these used 46 vCPU-minutes."]}}